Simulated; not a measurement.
{"formula": "PrFeSi", "space_group": "P4/nmm", "property": "magnetic moments under pressure", "method": {"name": "r²SCAN, from cells of slightly less and more volume with the shape and atoms relaxed, at 0 K", "program": "our DFT code", "known_error": "In our tests of r²SCAN on three strongly magnetic metals, the net moment's fall with pressure was within 12% of the measured one in two of them, but three times too small in YFe₂, and in 29 crystals whose d ln m/d ln V was 1 or more, another meta-GGA found no magnetic order in half, and typically differed by a factor of two in the rest; none of those tests used our PAW files with 4f in the core."}, "notes": ["The remaining notes are on the crystal's structure and ground state.", "Pr is calculated as trivalent, with its 4f electrons held in the core, so their moment and levels are left out. Its PAW file is pslibrary's, regenerated with an added f projector that was set by agreement with VASP.", "r²SCAN puts the magnetic metals Cr, Fe and Co too low in energy beside many of their compounds, so one that has been made can seem unstable, most of all where that element is among its competing phases.", "r²SCAN can give a metal moments that are too large, or that the real one lacks, and can choose the wrong order."], "caution": "The crystal's structure or ground state is in some doubt; see the notes after the results.", "values": {"log_moment_slope_with_log_volume": 0.78, "hydrostatic_bulk_modulus_GPa": 73.4}, "structure": {"origin_choice": 2, "cell": {"a": 4.17, "c": 6.925}, "sites": [["Pr", "2c", 0.25, 0.25, 0.3226], ["Fe", "2a", 0.75, 0.25, 0], ["Si", "2c", 0.25, 0.25, 0.8214]], "relaxed_in": "r²SCAN", "starting_structure": "a calculated one from the Materials Project"}, "ground_state": {"method": "r²SCAN", "program": "our DFT code", "energy_above_hull_meV_per_atom": 70, "magnetic_order_without_4f_moments": "antiferromagnetic"}, "notes_on_the_results": {"notes": ["With 2% less and more volume (steps of 0.02 in ln V), and the shape and atoms relaxed, in the same magnetic order, the pressure changes by +1.54 and −1.39 GPa, which is a bulk modulus of 73.4 GPa. Each 1% of volume changes a by 0.27% and c by 0.46%.", "The integral of the spin density's size, which is 1.01 μB per atom, changes by −1.63% when squeezed and by +1.47% when stretched, so d ln m/d ln V is 0.78.", "The remaining notes are on the crystal's structure and ground state.", "In its magnetic order, a distortion strains the crystal by up to 0.7%, which is averaged out in the structure that is given."]}, "run_times": {"this_property": ["Our DFT code, r²SCAN relaxation in a fixed cell, 8 runs (12 atoms, 360 k-points, spin-polarised): from 33 s (2 steps) to 60 s (4 steps) on 16 vCPUs (AMD EPYC), summing to 6.2 min."]}}